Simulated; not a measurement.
{"formula": "Na2CuO2", "space_group": "Immm", "property": "magnetic ordering temperature, exchange couplings and magnons", "method": {"name": "r²SCAN+U (U = 3 eV on Cu) fit to collinear orders' energies, with a classical Monte Carlo", "program": "The DFT code and UppASD 6.0.2", "known_error": "Our tests had too few crystals with such spins to give its error."}, "notes": ["These values belong to the calculated collinear order, which may well not be the real one, and another order would have others.", "The couplings are from the energies of collinear orders, with the relaxed crystal held. 20 runs were made, in cells of up to 20 atoms. The k-meshes have 36 to 100 points.", "Without a U, this fit gave KCuF₃ five times its measured temperature, so with spins on Cu its temperatures may be far too high.", "The model leaves out anisotropy, which can hold a collinear order against a small gain.", "The Curie–Weiss temperature is much rougher than an ordering temperature, and can have the wrong sign where couplings compete.", "A coupling's neighbours are the number of such pairs that an atom of its first site has, on average.", "With the same couplings, quantum spins S would have mean-field and Curie–Weiss temperatures (S + 1)/S times as large as these classical ones.", "With a U the couplings and magnons may still be too strong. Classical spins order too low, which can hide that in the temperature.", "The remaining notes are on the crystal's structure and ground state.", "In our tests on ten oxides and oxychlorides of divalent Cu, the gap in r²SCAN with a U missed measured ones by 0.4 eV on average, and was from 1.0 too narrow to 0.4 too wide.", "r²SCAN+U can choose the wrong magnetic order, or give one to a crystal that really has none."], "caution": "Some of these results are doubtful; see the notes after them.", "structure": {"cell": {"a": 2.945, "b": 4.466, "c": 9.857}, "sites": [["Na", "4i", 0, 0, 0.3113], ["Cu", "2a", 0, 0, 0], ["O", "4j", 0.5, 0, 0.1324]], "relaxed_in": "r²SCAN+U (U = 3 eV on Cu)", "starting_structure": "a calculated one from the Materials Project"}, "values": {"neel_temperature_K": null, "mean_field_temperature_K": null, "curie_weiss_temperature_K": -9.0, "model_keeps_the_order": false, "magnon_bandwidth_meV": null, "mean_spins_with_what_they_induce_μB": {"Cu": 1.0}, "chief_couplings": [{"pair": "Cu–Cu", "distance_Å": 2.95, "neighbours": 2, "spins": "half opposed", "J_meV": 5.39}, {"pair": "Cu–Cu", "distance_Å": 4.47, "neighbours": 2, "spins": "opposed", "J_meV": -0.21}, {"pair": "Cu–Cu", "distance_Å": 5.35, "neighbours": 4, "spins": "half opposed", "J_meV": -0.05}, {"pair": "Cu–Cu", "distance_Å": 5.61, "neighbours": 8, "spins": "half opposed", "J_meV": -0.03}, {"pair": "Cu–Cu", "distance_Å": 5.89, "neighbours": 2, "spins": "opposed", "J_meV": -5.81}, {"pair": "Cu–Cu", "distance_Å": 6.99, "neighbours": 8, "spins": "half opposed", "J_meV": -0.08}]}, "ground_state": {"method": "r²SCAN+U", "program": "dft", "energy_above_hull_meV_per_atom": 14, "magnetic_order": "antiferromagnetic"}, "notes_on_the_results": {"notes": ["They are fitted to E = −Σ J e·e over pairs of unit vectors, so a positive J favours parallel spins. There are 7 couplings, out to 7.4 Å, which take in those of longer bonds. Of the couplings, 1 is too small to tell from none, and taken as none. The fit misses the energies by 0.02 meV per spin, where those energies span 17 meV per spin.", "All of one atom's couplings add up to: Cu +12.0 meV. In such a sum each counts as positive where it favours this order. In the model, parallel spins lie 7.2 meV per spin above this order, with the structure held.", "Cooled in UppASD, the model ends in a spiral or canted state, 0.64 meV per spin below this order. That gain is 9.6% of the cooled state's energy. In that state the Cu–Cu pairs at 2.95 Å that are opposed in this order have a mean cosine of +0.26, and the Cu–Cu pairs at 2.95 Å that are parallel in this order have a mean cosine of +0.26.", "In a classical Monte Carlo (UppASD) the cooled state orders at 9.7 K, against 52 K in mean field. Since that state isn't the collinear order that was calculated, neither of its temperatures is given as a value. Its couplings of over a twentieth of the strongest join the spins only into chains. The Monte Carlo's figure then rests on what little holds the order together, and on the shape of the sample that was simulated, so it isn't given as a value. Whether and where the real crystal orders would also depend on quantum fluctuations and on the anisotropy, which is left out.", "The remaining notes are on the crystal's structure and ground state.", "The crystal lies 14 meV per atom above another structure of this formula, one from the Materials Project in space group Cmc2_1."]}, "run_times": {"this_property": ["r²SCAN+U single point, 4 runs (20 atoms, spin-polarised): from 11 s to 15 s (both of those: 40 k-points) on 16 vCPUs (Intel Xeon), summing to 52 s.", "r²SCAN+U single point, 16 runs (spin-polarised): from 7 s (10 atoms, 72 k-points) to 27 s (20 atoms, 40 k-points) on 4 vCPUs (Intel Xeon), summing to 4.2 min.", "UppASD, classical Heisenberg Monte Carlo temperature scan with the model's ground state (4 spins and 52 couplings per cell, supercells of some thousands of spins): 48 s on 16 vCPUs (AMD EPYC).", "Together these used 44 vCPU-minutes."]}}